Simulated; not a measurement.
{"formula": "Fe3Ir2Pt", "space_group": "P4/mmm", "property": "band gap", "method": {"name": "HSE06, without phonons or spin–orbit coupling", "program": "dft", "known_error": "In our tests HSE06 closed several narrow gaps, of up to 0.3 eV, and an optical one of 0.75 eV. A zero can also be false where the real crystal has a lower symmetry."}, "notes": ["The remaining notes are on the crystal's structure and ground state.", "r²SCAN can give a metal moments that are too large, or that the real one lacks, and can choose the wrong order."], "values": {"band_gap_eV": 0.0}, "structure": {"cell": {"a": 2.792, "c": 10.407}, "sites": [["Fe", "1a", 0, 0, 0], ["Fe", "2g", 0, 0, 0.3254], ["Ir", "2h", 0.5, 0.5, 0.1652], ["Pt", "1d", 0.5, 0.5, 0.5]], "relaxed_in": "r²SCAN", "starting_structure": "a calculated one from the Alexandria database"}, "ground_state": {"method": "r²SCAN", "program": "dft", "energy_above_hull_meV_per_atom": 0, "band_gap_eV": 0.0, "band_gap_with_spin_orbit_eV": 0.0, "magnetic_order": "antiferromagnetic"}, "run_times": {"this_property": ["HSE06 single point with band energies (12 atoms, 147 k-points, bands at 6 k-points, spin-polarised): 99 s on 16 vCPUs (AMD EPYC).", "HSE06 single point (12 atoms, 147 k-points, spin-polarised): 62 s on 16 vCPUs (AMD EPYC).", "Together these used 43 vCPU-minutes."]}}